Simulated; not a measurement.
{"formula": "SrNpVO6", "space_group": "P312", "property": "Bader charges", "method": {"name": "r²SCAN+U (U = 1 eV on Np and 1 eV on V), with Bader's analysis of the density", "program": "our DFT code", "known_error": "In our tests on over 100 crystals, our DFT code's and VASP's mean charges of an element differed by 0.01 e in the median, and by about 0.3 e at most, in perchlorates, where our DFT code's match a calculation with all the electrons."}, "notes": ["A Bader charge is not an oxidation state: in a salt it's usually smaller, and in an alloy it also counts how the atoms share the space.", "Our own script averages the atoms' charges, and gives any maximum of the density on a bond between two like atoms of a non-metal or metalloid to those atoms.", "The values leave out spin–orbit coupling.", "The remaining notes are on the crystal's structure and ground state.", "The ground state's moments on neptunium are the spins alone, without the orbital moments that spin–orbit coupling brings. The real moments on neptunium, and their order, may be quite different, or they may vanish.", "In our tests on oxides, the gap in r²SCAN with a U missed measured ones by 0.5 eV on average, and was about as often too wide as too narrow.", "r²SCAN+U can choose the wrong magnetic order, or give one to a crystal that really has none."], "caution": "The crystal's structure or ground state is in some doubt; see the notes after the results.", "values": {"mean_charges_e": {"Sr": 1.71, "Np": 2.79, "V": 2.21, "O": -1.12}, "mean_basin_volumes_Å3": {"Sr": 17.8, "Np": 14.4, "V": 6.9, "O": 15.4}}, "structure": {"cell": {"a": 5.354, "c": 5.285}, "sites": [["Sr", "1a", 0, 0, 0], ["Np", "1d", "1/3", "2/3", 0.5], ["V", "1f", "2/3", "1/3", 0.5], ["O", "6l", 0.3818, 0.0177, 0.2978]], "relaxed_in": "r²SCAN+U (U = 1 eV on Np and 1 eV on V)", "starting_structure": "a calculated one from the Alexandria database"}, "ground_state": {"method": "r²SCAN+U", "program": "our DFT code", "energy_above_hull_meV_per_atom": 133, "magnetic_order": "ferromagnetic", "kind_of_order_is_decided_in_this_method": false}, "notes_on_the_results": {"notes": ["The remaining notes are on the crystal's structure and ground state.", "The magnetic order is undecided, since the lowest states are too close to rank with confidence.", "The gap depends on the order: in r²SCAN+U and on the same k-points, another state, with opposed spins and no net moment, has a gap that is 0.10 eV wider."]}, "run_times": {"this_property": ["Our DFT code, r²SCAN+U single point with Bader charges (9 atoms, 392 k-points, spin-polarised): 2.0 min on 4 vCPUs (Intel Xeon)."]}}